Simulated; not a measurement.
{"molecule": "PH2(vinyl)", "what": "How vinylphosphine ionises, takes up an electron and breaks into ions, in the gas", "formula": "C2H5P", "ligands": {"vinyl": "vinyl"}, "about": "Each species is calculated as one molecule in vacuum, in its lowest form found. Molecules are chosen to fill series, and some have never been made.", "series": ["The ions of MH2(vinyl), in the gas", "The ions of PH2X, in the gas", "The ions of PHₙ(vinyl), in the gas", "The ions of PH₃₋ₙ(vinyl)ₙ, in the gas", "Ions by the loss of H from MH2(vinyl), in the gas", "Ions by the loss of H from PH2X, in the gas", "Ions by the loss of vinyl from MH2(vinyl), in the gas", "Ions by the loss of X from PH2X, in the gas", "Ions by the loss of vinyl from PHₙ(vinyl), in the gas"], "method": {"program": "PySCF 2.15.1, with density fitting. Our own code converges most of its orbitals, by direct minimisation, moves the atoms, and does some of its sums in a faster order.", "structures": "Relaxed in ωB97X-D3(BJ) and def2-TZVP (def2-SVP on C and H past 12 atoms), with core potentials beyond Kr, and with diffuse s and p functions for an anion. Differences of its forces gave the harmonic vibrations. Hirshfeld's charges and spins rest on spherical, spin-restricted Hartree–Fock atoms in their ground configurations, with fractional fillings.", "search": "A neutral's shapes, conformers and spins were searched with the learned potential OrbMol-v2, and then with DFT. Each ion was relaxed in its likely spins, first in def2-SVP, from the neutral's structure, from forms that the potential proposed and, with up to 8 atoms, from stretched and bent ones. It's the lowest form that any start reached, even if its bonds changed. Other isomers weren't searched for, and may lie lower.", "energies": "Differences of single points on those structures, with all electrons and scalar relativity (X2C), in x2c-TZVPPall with diffuse s, p and d functions (on H, x2c-TZVPall with a diffuse s). Each electronic state is the lowest found in ωB97X-D3(BJ), and the other methods start from it. Open shells are unrestricted, and so is a singlet where that was found to lower it. The main method is ωB97M-V, whose VV10 term is added after convergence, and B2GP-PLYP is a double hybrid. Each species has the spin that is lowest in ωB97M-V, unless all three other functionals put another lower. PBE0, and r²SCAN more so, tend to spread a hole or an extra electron too widely, which makes such ions too stable. An anion counts only if it holds its electron, in ωB97M-V and at its own structure, since the energy of one that doesn't depends on the basis.", "CCSD(T)": "On BHandHLYP's determinant of the same state, in x2c-QZVPPall with diffuse s to f functions (on H, x2c-TZVPPall with diffuse s and p). The empty orbitals are cut to the natural ones with fillings over about 10⁻⁴, and MP2 adds the rest. The valence is correlated, with the outer core of groups 1 to 12 and the filled d shell of groups 13 and 14. It isn't extrapolated to a complete basis.", "shared_terms": "Every method's value includes the same spin–orbit shift, from two-component X2C with Boettger's screening, in a split-valence basis, with 30% exact and 70% non-collinear Slater exchange, whose spin part is scaled where a transition metal's spin would otherwise change. In tests that scaling itself lowered a state by up to 0.14 eV (2% of an ionisation energy), and which states had it isn't recorded. The shift can also miss much of a degenerate level's lowering, which matters most in small radicals of heavy metals. Adiabatic values and thresholds are for 0 K, with the same unscaled zero-point energies. Vertical ones have none. An affinity is positive where the anion lies below the neutral.", "neutrals_whose_search_was_refined_in_PBE0-D3(BJ)_in_dft": ["PH2(vinyl)", "PH2", "C2H3"]}, "checks_against_measurements": ["On 58 measured vertical ionisation energies of main-group molecules (all closed-shell, and mostly halides, hydrides and organics), ωB97M-V is off by a mean of 0.14 eV (1.3%), which passes the limit of 3% that was set beforehand, as do its trends. It had no case like this one, so this counts as unchecked.", "On 34 measured adiabatic ionisation energies of main-group molecules (mostly small hydrides, halides and alkyls, and none of Ga, In, Sn or Zn), ωB97M-V is off by a mean of 0.16 eV (1.6%), which passes the limit of 3% that was set beforehand, as do its trends. It had no case like this one, so this counts as unchecked.", "On 16 measured thresholds of dissociative ionisation (of halomethanes, three hydrides and three carbonyls), ωB97M-V is off by a mean of 0.25 eV (2.1%), which passes the limit of 3% that was set beforehand, as do its trends. It had no case like this one, so this counts as unchecked.", "Vertical affinities and the other thresholds have no check of their own."], "check_of_the_search": "120 of these molecules, of up to 25 atoms, were drawn at random and calculated again from other starts, with twice the search. Of 63 main-group ones, 59 kept their ionisation energies and adiabatic affinity within 0.05 eV (about 0.5% of an ionisation energy), and in 1 a value changed by over 0.2 eV or only one search found the ion. Of 57 with a transition metal, 54 kept their ionisation energies and adiabatic affinity within 0.05 eV (about 0.5% of an ionisation energy), and in none a value changed by over 0.2 eV or only one search found the ion.", "check_in_a_second_code": "Psi4 1.11 repeated ωB97M-V's single points for 56 small molecules drawn at random, from its own first guess and with no search for the electronic state. Of 99 adiabatic ionisation energies and affinities, 88 agree within 0.02 eV (about 0.2% of an ionisation energy, or 1% of an affinity), and 9 differ by over 0.1 eV. In 8 of those Psi4's total energies are the higher, as they would be if it stopped in a higher state. The median difference is 0.3 meV. ", "ionisation": {"vertical_ionisation_energy": {"eV": {"ωB97M-V": 9.77, "PBE0-D3(BJ)": 9.63, "r²SCAN-D4": 9.57, "B2GP-PLYP-D3(BJ)": 9.69, "CCSD(T)": 9.82}, "agreement": "They agree on its sign, and span 0.25 eV (3% of ωB97M-V's).", "of_which_eV": {"spin–orbit": 0.0}}, "adiabatic_ionisation_energy": {"eV": {"ωB97M-V": 8.7, "PBE0-D3(BJ)": 8.53, "r²SCAN-D4": 8.44, "B2GP-PLYP-D3(BJ)": 8.61, "CCSD(T)": 8.76}, "agreement": "They agree on its sign, and span 0.32 eV (4% of ωB97M-V's).", "of_which_eV": {"zero-point": -0.01, "spin–orbit": 0.0}}, "the_ion's_relaxation_from_the_neutral's_structure_in_ωB97M-V_eV": -1.05, "the_orbital_that_is_emptied_in_ωB97M-V": {"percent_on": {"P 3p": 70, "P 3s": 14, "H 1s": 9, "C 2p": 5}, "rms_radius_Å": 1.5, "without_that_electron_it_is_a": "doublet"}}, "attachment": {"notes": ["At the neutral's structure, PH2(vinyl)⁻ isn't bound in these calculations, so no vertical affinity is given.", "No form of PH2(vinyl)⁻ was found that holds its electron and lies less than 1 eV above PH2(vinyl), in ωB97X-D3(BJ) and without zero-point energy."]}, "breaking": {"a_threshold_is": "The least energy that an electron has to bring, for two parts at rest in their lowest forms. An ion can appear later than that, since no barrier or rate of breaking is calculated, and attachment happens only at the molecule's resonances, which aren't calculated either. A negative threshold means that the step gives out energy. To break a bond into neutrals or an ion pair, an electron usually has to excite the molecule first, which can take several eV more than the energy given. Only the breaks that are listed were calculated, and another, such as one within a ligand or the loss of H2 or HX, may need less.", "breaks": [{"parts": [{"species": "PH(vinyl)", "name": "hydrido(vinyl)phosphorus", "spins": {"PH(vinyl)": "doublet"}, "notes": ["Its ions weren't calculated here."]}, {"species": "H", "name": "hydrogen atom", "spins": {"H": "doublet", "H⁺": "singlet", "H⁻": "singlet"}, "in_ωB97M-V_eV": {"adiabatic ionisation energy": 13.45, "adiabatic electron affinity": 0.76}}], "thresholds": [{"bond dissociation energy at 0 K": "PH2(vinyl) → PH(vinyl) + H", "eV": {"ωB97M-V": 3.24, "PBE0-D3(BJ)": 3.07, "r²SCAN-D4": 3.02, "B2GP-PLYP-D3(BJ)": 3.16, "CCSD(T)": 3.24}, "agreement": "They agree on its sign, and span 0.22 eV (7% of ωB97M-V's).", "of_which_eV": {"zero-point": -0.28, "spin–orbit": 0.0}}, {"dissociative ionisation": "e⁻ + PH2(vinyl) → PH(vinyl) + H⁺ + 2 e⁻", "eV": {"ωB97M-V": 16.7, "PBE0-D3(BJ)": 16.71, "r²SCAN-D4": 16.63, "B2GP-PLYP-D3(BJ)": 16.74, "CCSD(T)": 16.84}, "agreement": "They agree on its sign, and span 0.21 eV (1% of ωB97M-V's).", "of_which_eV": {"zero-point": -0.28, "spin–orbit": 0.0}, "dissociation_energy_of_PH2(vinyl)⁺_into_these_in_ωB97M-V_eV": 7.99}, {"dissociative attachment": "e⁻ + PH2(vinyl) → PH(vinyl) + H⁻", "eV": {"ωB97M-V": 2.48, "PBE0-D3(BJ)": 2.49, "r²SCAN-D4": 2.34, "B2GP-PLYP-D3(BJ)": 2.66, "CCSD(T)": 2.52}, "agreement": "They agree on its sign, and span 0.32 eV (13% of ωB97M-V's).", "of_which_eV": {"zero-point": -0.28, "spin–orbit": 0.0}}]}, {"parts": [{"species": "PH2", "name": "phosphorus dihydride", "spins": {"PH2": "doublet", "PH2⁺": "singlet", "PH2⁻": "singlet"}, "in_ωB97M-V_eV": {"adiabatic ionisation energy": 9.68, "adiabatic electron affinity": 1.23}}, {"species": "C2H3", "name": "vinyl radical", "spins": {"C2H3": "doublet", "C2H3⁺": "singlet", "C2H3⁻": "singlet"}, "in_ωB97M-V_eV": {"adiabatic ionisation energy": 8.45, "adiabatic electron affinity": 0.7}}], "thresholds": [{"bond dissociation energy at 0 K": "PH2(vinyl) → PH2 + C2H3", "eV": {"ωB97M-V": 3.47, "PBE0-D3(BJ)": 3.36, "r²SCAN-D4": 3.16, "B2GP-PLYP-D3(BJ)": 3.39, "CCSD(T)": 3.41}, "agreement": "They agree on its sign, and span 0.31 eV (9% of ωB97M-V's).", "of_which_eV": {"zero-point": -0.27, "spin–orbit": 0.0}}, {"dissociative ionisation": "e⁻ + PH2(vinyl) → PH2⁺ + C2H3 + 2 e⁻", "eV": {"ωB97M-V": 13.15, "PBE0-D3(BJ)": 13.36, "r²SCAN-D4": 13.31, "B2GP-PLYP-D3(BJ)": 13.19, "CCSD(T)": 13.2}, "agreement": "They agree on its sign, and span 0.21 eV (2% of ωB97M-V's).", "of_which_eV": {"zero-point": -0.27, "spin–orbit": 0.0}, "dissociation_energy_of_PH2(vinyl)⁺_into_these_in_ωB97M-V_eV": 4.45}, {"dissociative ionisation": "e⁻ + PH2(vinyl) → PH2 + C2H3⁺ + 2 e⁻", "eV": {"ωB97M-V": 11.93, "PBE0-D3(BJ)": 12.06, "r²SCAN-D4": 11.91, "B2GP-PLYP-D3(BJ)": 11.97, "CCSD(T)": 12.03}, "agreement": "They agree on its sign, and span 0.15 eV (1% of ωB97M-V's).", "of_which_eV": {"zero-point": -0.33, "spin–orbit": 0.0}, "dissociation_energy_of_PH2(vinyl)⁺_into_these_in_ωB97M-V_eV": 3.22}, {"dissociative attachment": "e⁻ + PH2(vinyl) → PH2⁻ + C2H3", "eV": {"ωB97M-V": 2.25, "PBE0-D3(BJ)": 2.22, "r²SCAN-D4": 2.03, "B2GP-PLYP-D3(BJ)": 2.29, "CCSD(T)": 2.19}, "agreement": "They agree on its sign, and span 0.26 eV (12% of ωB97M-V's).", "of_which_eV": {"zero-point": -0.29, "spin–orbit": 0.0}}, {"dissociative attachment": "e⁻ + PH2(vinyl) → PH2 + C2H3⁻", "eV": {"ωB97M-V": 2.77, "PBE0-D3(BJ)": 2.84, "r²SCAN-D4": 2.69, "B2GP-PLYP-D3(BJ)": 2.79, "CCSD(T)": 2.74}, "agreement": "They agree on its sign, and span 0.15 eV (5% of ωB97M-V's).", "of_which_eV": {"zero-point": -0.3, "spin–orbit": 0.0}}, {"ion pair": "e⁻ + PH2(vinyl) → PH2⁻ + C2H3⁺ + e⁻", "eV": {"ωB97M-V": 10.7, "PBE0-D3(BJ)": 10.92, "r²SCAN-D4": 10.79, "B2GP-PLYP-D3(BJ)": 10.86, "CCSD(T)": 10.81}, "agreement": "They agree on its sign, and span 0.22 eV (2% of ωB97M-V's).", "of_which_eV": {"zero-point": -0.34, "spin–orbit": 0.0}}]}], "notes": ["Some or all of the channels that give an ion of PH(vinyl) are missing here, and they may need much less than those given."]}, "structures": [{"species": "PH2(vinyl)", "spin": "singlet", "in_ωB97X-D3(BJ)": {"parts": [{"part": "P", "count": 1, "Hirshfeld_charge_e": 0.06}, {"part": "H", "count": 2, "distances_Å": {"P–H": 1.418}, "Hirshfeld_charge_e": -0.01}, {"part": "vinyl", "count": 1, "distances_Å": {"P–C": 1.825}, "Hirshfeld_charge_e": -0.05}], "angles_degrees": {"C–P–H": [98], "H–P–H": [93]}, "zero_point_energy_eV": 1.65, "harmonic_wavenumbers_cm⁻¹": "143 339 533 704 843 914 1018 1045 1057 1136 1306 1443 1702 2433 2434 3150 3180 3238", "atoms_Å": "P 0.000 0.000 0.000; H -0.978 -0.938 0.415; H -0.460 0.987 0.908; C 2.583 -0.814 0.460; C 1.386 -0.631 1.006; H 3.422 -1.190 1.038; H 2.764 -0.593 -0.588; H 1.231 -0.858 2.057"}}, {"species": "PH2(vinyl)⁺", "spin": "doublet", "⟨S²⟩_in_ωB97M-V": 0.77, "starts_relaxed": {"by the learned potential": 26, "by DFT": 7}, "in_ωB97X-D3(BJ)": {"parts": [{"part": "P", "count": 1, "Hirshfeld_charge_e": 0.48, "Hirshfeld_spin": 0.62}, {"part": "H", "count": 2, "distances_Å": {"P–H": 1.401}, "Hirshfeld_charge_e": 0.1, "Hirshfeld_spin": 0.03}, {"part": "vinyl", "count": 1, "distances_Å": {"P–C": 1.73}, "Hirshfeld_charge_e": 0.33, "Hirshfeld_spin": 0.31}], "angles_degrees": {"C–P–H": [113], "H–P–H": [111]}, "zero_point_energy_eV": 1.639, "harmonic_wavenumbers_cm⁻¹": "274 320 469 648 734 810 968 1046 1064 1074 1300 1418 1578 2527 2572 3168 3208 3269", "atoms_Å": "P 0.000 0.000 0.000; H -0.085 -0.027 -1.398; H -1.266 -0.150 0.579; C 2.219 -1.517 -0.141; C 1.169 -1.118 0.615; H 2.951 -2.212 0.258; H 2.363 -1.180 -1.163; H 1.064 -1.421 1.652"}}], "run_times": ["ωB97X-D3(BJ) relaxations of a neutral species, with its vibrations, and its single points in four functionals and with spin–orbit coupling, and its ions at that structure, its Hartree–Fock orbitals and its dipole in small fields, in PySCF, 4 runs (1 to 8 atoms): 6 to 169 s each on 4 vCPUs (AMD EPYC).", "CCSD(T) in a quadruple-zeta basis, in PySCF, 12 runs (1 to 8 atoms): 4 to 69 s each on 4 vCPUs (AMD EPYC).", "search over the ions' shapes, conformers and spins, with the learned potential OrbMol-v2, 3 runs (3 to 8 atoms): 16 to 47 s each on 4 vCPUs (AMD EPYC).", "ωB97X-D3(BJ) relaxations of a cation, with its vibrations, and its single points in four functionals and with spin–orbit coupling, in PySCF, 4 runs (1 to 8 atoms): 4 to 316 s each on 4 vCPUs (AMD EPYC).", "ωB97X-D3(BJ) relaxations of an anion, in PySCF (8 atoms): 176 s on 4 vCPUs (AMD EPYC).", "search over shapes, conformers and spins, with the learned potential OrbMol-v2 (7 atoms): 23 s on 4 vCPUs (AMD EPYC).", "ωB97X-D3(BJ) relaxations of a neutral species, with its vibrations, and its single points in four functionals and with spin–orbit coupling, in PySCF (7 atoms): 232 s on 4 vCPUs (AMD EPYC).", "ωB97X-D3(BJ) relaxations of an anion, with its vibrations, and its single points in four functionals and with spin–orbit coupling, in PySCF, 3 runs (1 to 5 atoms): 4 to 56 s each on 4 vCPUs (AMD EPYC)."]}